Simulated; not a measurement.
{"property": "how strain changes a hop's barrier", "host": "monoclinic ZrO2", "formula": "ZrO2", "defect": "F on a site of O paired with a vacancy of O", "symbol": "F_O–v_O", "method": "Plane-wave PAW DFT, in a supercell of 144 sites with one k-point away from Γ, Gaussian smearing of 0.01 eV and no symmetry, at 0 K and without vibrations, dispersion or spin–orbit coupling. The starts are the lowest form and the highest saddle of the lowest path for long-range travel that a search with elastic bands had found in r²SCAN, without strain and with an older build. That path keeps the vacancy within 4.3 Å of the guest. r²SCAN relaxed the atoms to 0.005 eV/Å without strain, and to 0.01 at each strain of the series. The saddle, to twice those forces, came from a minimum-mode search that tested its curvature and order once but not its ends, and was mostly followed by relaxations across that mode and our own Newton steps along it. HSE06 and PBEsol each moved the atoms again, without strain. Each method has its own lattice and elastic constants, and its cutoff's middle is 570 eV in r²SCAN, 510 eV in HSE06 and 510 eV in PBEsol. Each relaxed cell was searched for lower electronic states. A strained one starts from the unstrained structure and magnetic order, so another form may come lower under strain. Dipoles come from the stress less the perfect supercell's, averaged over the defect's own symmetry. Charged formation energies have Kumagai and Oba's correction, with r²SCAN's static permittivity and its slope in the strain. Their dipoles take the band edge's own slope, in place of the program's estimated offset. A barrier is a plain difference of energies.", "known_error": "This kind missed its check against measurements. The main methods missed five measured migration volumes, all small, by 93% of their mean size on average. Only one was in a host with a gap, germanium, where r²SCAN has the right sign but over twice the size. No saddle's anisotropy was checked. A migration volume can depend on the supercell's size, mostly in oxides and Ge. In r²SCAN a larger supercell changed 13 of 77 migration volumes by over 10% and 0.5 Å³, with a median of 19% among those. Ten of them were among the 32 in oxides, and two among the five in Ge.", "definitions": "Strain and stress are positive in tension. The conventional cell's a lies along x and its b in the plane of x and y, and tensors are listed as xx, yy, zz, yz, xz and xy. The elastic dipole is minus the formation energy's slope in the strain, with the atoms' chemical potentials fixed. The relaxation volume is that energy's slope in the pressure, where 1 Å³ is 6.24 meV/GPa. It's the crystal's change of volume at a fixed number of sites. An atom's listed neighbours are only its nearest, and may leave out bonds that are over about a tenth longer. So these volumes and the series leave out the new site that a vacancy's atom may take elsewhere, which its formation volume and enthalpy would include. A charged defect's values depend on where its electrons go, and have the Fermi level tied to the valence band's top unless they name the conduction band. Where a strain splits either edge, dipoles and slopes take its mean. The barrier is the saddle's energy over the lowest form's, which needn't lie beside it, and leaves out the defect's formation. The migration dipole is the saddle's less the mean over the lowest form's orientations, and a positive migration volume means that pressure raises the barrier. Under biaxial strain the crystal is a film on the named plane with a free face, and under uniaxial stress a bar along the named direction with free sides, both by linear elasticity.", "notes": ["The guest and the vacancy have formal charges of one sign, so the pair may not stay together.", "Another form lay within 0.15 eV of the lowest, and could fall below it under strain.", "At the charge +3: In the search this pair lay above its separated parts at every Fermi level, so it isn't bound, and would last only while they can't move.", "This charge needn't be the stable one at a given Fermi level.", "Without strain, one such path runs only within one plane, or any equivalent one, and the search found none as low that spreads further."], "host_crystal": {"space_group": "P2_1/c", "a_b_c_Å": {"r²SCAN": [5.153, 5.225, 5.33], "HSE06": [5.15, 5.197, 5.323], "PBEsol": [5.128, 5.211, 5.296]}, "β_in_r²SCAN_degrees": 99.4, "volume_per_atom_Å3": {"r²SCAN": 11.8, "HSE06": 11.71, "PBEsol": 11.63}, "bulk_modulus_GPa": {"r²SCAN": 176, "HSE06": 203, "PBEsol": 170}, "elastic_constants_in_r²SCAN_GPa": {"C11": 320, "C12": 175, "C13": 88, "C15": 48, "C22": 399, "C23": 166, "C25": -6, "C33": 248, "C35": 9, "C44": 86, "C46": -10, "C55": 89, "C66": 130}, "band_gap_eV": {"r²SCAN": 4.15, "HSE06": 5.3, "PBEsol": 3.59}, "gap_under_pressure_meV_per_GPa": {"r²SCAN": 0.8, "HSE06": -3.6, "PBEsol": 6.0}}, "lowest_form": {"charge": 3, "net_spin_μB": 0, "structure_in_r²SCAN": {"point_group_within_0.1_Å": "1", "in_words": "One F has 3 Zr at 2.17 to 2.28 Å and 2 O at 2.50 to 2.54 Å, and lies on a site of O, which in the perfect crystal has 3 neighbours at a mean 2.09 Å. A site of O, which in the perfect crystal has 3 neighbours at a mean 2.09 Å, is empty, with 3 Zr at 2.28 to 2.33 Å from its middle. The host's other largest moves are O by 0.38 Å and O by 0.33 Å.", "nearest_atoms_Å": ["F -0.01 0.90 -1.82", "Zr 1.76 -0.31 -1.49", "O 1.99 -1.33 2.62", "Zr -1.35 2.45 -1.05", "Zr -0.87 0.13 -3.79", "Zr 1.32 -2.59 1.01", "Zr -1.93 0.28 1.49", "Zr 0.80 -0.14 3.88", "O -2.31 1.31 -2.70", "O 0.37 -1.55 -0.58", "O 0.84 -0.96 -3.32"]}, "Bader_charges_and_volumes_in_r²SCAN": "F -0.80 e and 11.5 Å³; the perfect host's O -1.34 e and 12.7 Å³; the perfect host's Zr +2.69 e and 10.0 Å³", "elastic_dipole_eV": {"r²SCAN": [-4.2, 4.0, 2.4, 0.1, 3.2, -6.0], "HSE06": [-3.3, 3.8, 5.9, 0.2, 3.0, -6.3], "PBEsol": [-4.9, 4.7, 0.9, 0.3, 3.6, -5.9]}, "relaxation_volume_Å3": {"r²SCAN": -1.2, "HSE06": 1.1, "PBEsol": -2.5}, "relaxation_volume_with_the_Fermi_level_at_the_conduction_band_Å3": {"r²SCAN": -0.8, "HSE06": -0.6, "PBEsol": 0.3}}, "saddle": {"charge": 3, "net_spin_μB": 0, "structure_in_r²SCAN": {"point_group_within_0.1_Å": "1", "in_words": "One F has 3 Zr at 2.18 to 2.33 Å and 2 O at 2.51 to 2.58 Å, and lies on a site of O, which in the perfect crystal has 3 neighbours at a mean 2.09 Å. One O lies between the sites, with 1 Zr at 1.92 Å. A site of O, which in the perfect crystal has 3 neighbours at a mean 2.09 Å, is empty, with 2 Zr at 2.14 to 2.19 Å and 1 Zr at 2.34 Å from its middle. A site of O, which in the perfect crystal has 3 neighbours at a mean 2.09 Å, is empty, with 3 Zr at 2.16 to 2.23 Å from its middle.", "nearest_atoms_Å": ["O 0.17 -0.13 0.66", "F 0.05 0.34 -2.24", "Zr -1.71 -0.37 1.04", "Zr 1.46 2.25 0.64", "Zr 1.89 -0.80 -2.00", "Zr -1.25 2.02 -1.71", "Zr 1.43 -3.03 0.48", "Zr 0.90 -0.62 3.25", "Zr -0.72 -0.38 -4.33", "O -2.20 0.81 -3.27", "O 1.02 -1.38 -3.90"]}, "Bader_charges_and_volumes_in_r²SCAN": "F -0.80 e and 11.8 Å³; O -1.30 e and 16.3 Å³", "elastic_dipole_eV": {"r²SCAN": [-6.1, 1.4, -1.6, 2.4, 5.1, -3.8], "HSE06": [-4.7, 2.0, 2.2, 2.7, 4.6, -4.3], "PBEsol": [-6.3, 1.6, -2.9, 2.3, 5.4, -3.7]}, "relaxation_volume_Å3": {"r²SCAN": -4.5, "HSE06": -1.2, "PBEsol": -5.7}, "relaxation_volume_with_the_Fermi_level_at_the_conduction_band_Å3": {"r²SCAN": -4.1, "HSE06": -2.9, "PBEsol": -2.8}}, "hop": {"largest_moves_between_its_ends": "O by (-0.6, 2.3, -1.0) Å", "barrier_eV": {"r²SCAN": 1.27, "HSE06": 1.35, "PBEsol": 1.22}, "migration_dipole_eV": {"r²SCAN": [-1.9, -2.6, -4.0, 2.4, 1.9, -3.8], "HSE06": [-1.4, -1.8, -3.7, 2.7, 1.6, -4.3], "PBEsol": [-1.4, -3.1, -3.8, 2.3, 1.9, -3.7]}, "migration_volume_Å3": {"r²SCAN": -3.3, "HSE06": -2.2, "PBEsol": -3.2}, "slopes_of_the_barrier": {"meV_per_%_of_biaxial_strain": {"(0 0 1)": {"r²SCAN": 11, "HSE06": 4, "PBEsol": 15}}, "meV_per_%_of_strain_under_uniaxial_stress": {"[1 0 0]": {"r²SCAN": 17, "HSE06": 10, "PBEsol": 10}}}, "classical_rates_with_an_assumed_prefactor_of_1e13_per_s": {"at_400_°C": {"log10_of_hops_per_s": {"r²SCAN": 3.5, "HSE06": 2.9, "PBEsol": 3.9}, "factor_at_1_GPa_of_pressure": {"r²SCAN": 1.4, "HSE06": 1.3, "PBEsol": 1.4}, "range_of_the_methods_in_decades": 1.0}}}, "agreement_of_the_methods": "Each of the defect's volumes and slopes has 3 methods. Of the 7 that aren't close to zero, they differ on the sign of 2 (the volume of the lowest form and the volume of the lowest form at the conduction band), and their range is a median 74% of the largest size.", "series_in_r²SCAN": {"hydrostatic_pressure": {"volume_change_%": [-1.5, 0.0, 1.5], "pressure_GPa": [2.44, 0.0, -2.84], "lowest_form": {"mean_distance_from_F_to_its_3_nearest_Zr_Å": [2.204, 2.214, 2.227], "mean_distance_from_an_empty_site_of_O_to_its_neighbours_Å": [2.295, 2.304, 2.319]}, "saddle": {"mean_distance_from_F_to_its_3_nearest_Zr_Å": [2.224, 2.233, 2.244], "mean_distance_from_an_empty_site_of_O_to_its_neighbours_less_any_that_has_left_its_site_Å": [2.202, 2.21, 2.223]}, "barrier_eV": [1.211, 1.268, 1.315]}, "biaxial_strain_on_(0 0 1)": {"strain_%": [-2.0, -1.0, 0.0, 1.0, 2.0], "stress_GPa": [-7.99, -4.03, 0.0, 3.92, 7.67], "volume_change_per_unit_strain": 0.99, "lowest_form": {"mean_distance_from_F_to_its_3_nearest_Zr_Å": [2.201, 2.206, 2.214, 2.224, 2.235], "mean_distance_from_an_empty_site_of_O_to_its_neighbours_Å": [2.276, 2.289, 2.304, 2.32, 2.336]}, "saddle": {"mean_distance_from_F_to_its_3_nearest_Zr_Å": [2.215, 2.224, 2.233, 2.243, 2.253], "mean_distance_from_an_empty_site_of_O_to_its_neighbours_less_any_that_has_left_its_site_Å": [2.178, 2.192, 2.21, 2.227, 2.243]}, "barrier_eV": [1.227, 1.249, 1.268, 1.27, 1.257]}, "uniaxial_stress_along_[1 0 0]": {"strain_%": [-1.0, 0.0, 1.0], "stress_GPa": [-2.08, 0.0, 2.22], "volume_change_per_unit_strain": 0.52, "lowest_form": {"mean_distance_from_F_to_its_3_nearest_Zr_Å": [2.212, 2.214, 2.218], "mean_distance_from_an_empty_site_of_O_to_its_neighbours_Å": [2.303, 2.304, 2.308]}, "saddle": {"mean_distance_from_F_to_its_3_nearest_Zr_Å": [2.229, 2.233, 2.237], "mean_distance_from_an_empty_site_of_O_to_its_neighbours_less_any_that_has_left_its_site_Å": [2.21, 2.21, 2.212]}, "barrier_eV": [1.251, 1.268, 1.282]}}, "run_times": ["r²SCAN relaxation and search for lower states of the perfect supercell, in the DFT code (144 atoms): 147 s on 8 vCPUs (AMD EPYC).", "r²SCAN relaxation and search for lower states, in the DFT code (143 atoms): 201 s on 8 vCPUs (AMD EPYC).", "r²SCAN relaxations and searches for lower states under strain of the perfect supercell, in the DFT code, 3 runs (144 atoms): 333 to 593 s each on 8 vCPUs (AMD EPYC).", "r²SCAN relaxations and searches for lower states under strain, in the DFT code (143 atoms): 2,071 s on 8 vCPUs (Intel Xeon).", "r²SCAN saddle search and search for lower states, in the DFT code (143 atoms): 799 s on 8 vCPUs (Intel Xeon).", "r²SCAN saddle searches and searches for lower states under strain, in the DFT code (143 atoms): 2,253 s on 8 vCPUs (Intel Xeon).", "HSE06 relaxation and search for lower states of the perfect supercell, in the DFT code (144 atoms): 37 s on one H200.", "HSE06 relaxation and search for lower states, in the DFT code (143 atoms): 28 s on one H200.", "HSE06 saddle search and search for lower states, in the DFT code (143 atoms): 35 s on one H200.", "PBEsol relaxation and search for lower states of the perfect supercell, in the DFT code (144 atoms): 89 s on 8 vCPUs (AMD EPYC).", "PBEsol relaxation and search for lower states, in the DFT code (143 atoms): 218 s on 8 vCPUs (Intel Xeon).", "PBEsol saddle search and search for lower states, in the DFT code (143 atoms): 203 s on 8 vCPUs (Intel Xeon)."]}